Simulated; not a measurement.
{"formula": "C8H11N5O4", "space_group": "P-1", "property": "relaxed structure and formation energy", "method": {"name": "r²SCAN+rVV10", "program": "dft", "known_error": "On molecular and organic crystals with hydrogen in our tests, none with a Hubbard U, it put 14 formation energies 0.1 eV per atom below their measured enthalpies, and made volumes 5% too small, on average. Its competing phases and elements may have used any of our builds. Put on one zero, their energies agreed within 0.13 meV per atom in nine of ten, but about one magnetic run in fifty ended in another state."}, "notes": ["The hull is built from a list of measured and predicted phases of these elements, in the same method. Most of those were relaxed by a learned potential and then loosely by DFT, which in a few left the potential's cell as it was.", "The formation energy leaves out zero-point energy, which matters with so much hydrogen, and in our tests those of compounds rich in N–H bonds lay 0.06 to 0.19 eV per atom below their measured enthalpies.", "The cohesive energy is relative to free atoms, and not to free molecules.", "An organic compound can lie far above the hull and still keep, since its bonds change only over high barriers.", "The groups are judged by their atoms' distances, and leave out bonds to metals.", "A label such as C1 counts that element's sites, in the structure's order.", "The formation energy is relative to graphite, H₂ molecules, O₂ molecules and N₂ molecules.", "Our list of phases has no other structure of this formula, so none was compared.", "In a crystal of molecules, the gap in r²SCAN+rVV10 was typically 35 to 45% narrower than by G₀W₀ in our tests."], "values": {"formation_energy_eV_per_atom": -0.422, "energy_above_hull_meV_per_atom": 133, "cohesive_energy_eV_per_atom": 4.81, "band_gap_eV": 3.56, "gap_is_direct": false, "least_direct_gap_eV": 3.59, "density_g_per_cm3": 1.63, "volume_Å3_per_atom": 8.78, "magnetic_order": "none", "covalent_groups_of_non_metals_per_formula_unit": {"C4H3O4": 1, "C4H8N5": 1}, "dimensions_of_bonding": 0, "is_polar": false, "nearest_neighbours_Å": {"H–N": 1.01, "H–O": 1.05, "C–H": 1.08, "C–O": 1.23, "C–N": 1.31}, "neighbours": {"C1 and C3": "1 H at 1.08 Å and 2 C at 1.34 to 1.49 Å (C–C–C 130 to 131°)", "C2 and C4": "2 O at 1.23 to 1.31 Å (121 to 124° apart) and 1 C at 1.48 to 1.49 Å", "C5 and C8": "3 N at 1.32 to 1.37 Å", "C6": "3 H at 1.09 Å and 1 C at 1.48 Å", "C7": "2 N at 1.31 and 1.36 Å and 1 C at 1.48 Å", "H1, H3, H5, H8 and H9": "1 C at 1.08 to 1.09 Å", "H2": "2 O at 1.05 and 1.40 Å (173° apart)", "H4 and H7": "1 N at 1.02 to 1.03 Å, facing 1 O at 1.76 to 1.89 Å (N–H···O 168 to 176°)", "H6": "1 N at 1.06 Å, facing 1 O at 1.64 Å (N–H···O 177°)", "H10": "1 N at 1.01 Å, facing 1 O at 2.08 Å (N–H···O 131°)", "H11": "1 N at 1.02 Å, facing 1 N at 1.99 Å (N–H···N 175°)", "O1": "1 C at 1.28 Å and 1 H at 1.40 Å", "O2": "1 H at 1.05 Å and 1 C at 1.31 Å", "O3 and O4": "1 C at 1.23 to 1.25 Å", "N1 and N5": "2 H at 1.01 to 1.03 Å (119° apart) and 1 C at 1.32 Å", "N2": "1 H at 1.06 Å and 2 C at 1.36 and 1.37 Å (C–N–C 119°)", "N3 and N4": "2 C at 1.31 to 1.37 Å (116° apart)"}, "lowest_mixture_of_other_formulas": [{"formula": "NH4CH2O2N", "space_group": "Ibam", "share_of_atoms": 0.638, "formation_energy_eV_per_atom": -0.731, "structure_is_from": "the Materials Project"}, {"formula": "C", "share_of_atoms": 0.219}, {"formula": "NH4HCO3", "space_group": "Pccn", "share_of_atoms": 0.089, "formation_energy_eV_per_atom": -0.965, "structure_is_from": "the Materials Project"}, {"formula": "N2", "space_group": "P4_2/mnm", "share_of_atoms": 0.054, "formation_energy_eV_per_atom": -0.047, "structure_is_from": "the Materials Project"}], "energy_above_that_mixture_meV_per_atom": 133}, "structure": {"cell": {"a": 6.954, "b": 8.035, "c": 9.047, "alpha": 97.55, "beta": 99.72, "gamma": 94.16}, "sites": [["C", "2i", -0.0099, 0.0799, 0.189], ["C", "2i", 0.0827, 0.7596, 0.8519], ["C", "2i", 0.0931, 0.0473, 0.3193], ["C", "2i", 0.1592, 0.1557, 0.4673], ["C", "2i", 0.3071, 0.3386, 0.9711], ["C", "2i", 0.3305, 0.6209, 0.3312], ["C", "2i", 0.3544, 0.4705, 0.2245], ["C", "2i", 0.4493, 0.2099, 0.1652], ["H", "2i", 0.0405, 0.0239, 0.9033], ["H", "2i", 0.0111, 0.3334, 0.3941], ["H", "2i", 0.138, 0.9211, 0.321], ["H", "2i", 0.1836, 0.4507, 0.7928], ["H", "2i", 0.1757, 0.6218, 0.3405], ["H", "2i", 0.2264, 0.5812, 0.0388], ["H", "2i", 0.2604, 0.2491, 0.7456], ["H", "2i", 0.4166, 0.6177, 0.4429], ["H", "2i", 0.3744, 0.736, 0.2883], ["H", "2i", 0.4176, 0.9232, 0.6769], ["H", "2i", 0.4508, 0.0216, 0.8654], ["O", "2i", 0.0821, 0.6357, 0.7479], ["O", "2i", 0.0948, 0.3036, 0.4938], ["O", "2i", 0.1403, 0.7546, 0.99], ["O", "2i", 0.2697, 0.1009, 0.5674], ["N", "2i", 0.2442, 0.3458, 0.8266], ["N", "2i", 0.2884, 0.4738, 0.0751], ["N", "2i", 0.389, 0.2046, 0.0152], ["N", "2i", 0.4342, 0.3413, 0.2737], ["N", "2i", 0.4702, 0.9223, 0.7879]], "relaxed_in": "r²SCAN+rVV10", "before_relaxation": {"source": "a measured one from the Crystallography Open Database", "space_group": "P-1", "cell": {"a": 7.192, "b": 8.236, "c": 9.478, "alpha": 98.29, "beta": 104.66, "gamma": 91.03}, "sites": [["C", "2i", 0.0111, 0.0866, 0.1945], ["C", "2i", 0.0698, 0.7576, 0.8494], ["C", "2i", 0.1043, 0.0536, 0.3268], ["C", "2i", 0.1544, 0.1566, 0.4736], ["C", "2i", 0.3059, 0.3407, 0.9708], ["C", "2i", 0.3359, 0.6122, 0.3216], ["C", "2i", 0.3582, 0.4658, 0.2177], ["C", "2i", 0.4523, 0.2101, 0.1599], ["H", "2i", 0.006, 0.0011, 0.8821], ["H", "2i", 0.0285, 0.3237, 0.4132], ["H", "2i", 0.145, 0.9471, 0.3267], ["H", "2i", 0.1858, 0.437, 0.8032], ["H", "2i", 0.2016, 0.6298, 0.3097], ["H", "2i", 0.2394, 0.56, 0.0432], ["H", "2i", 0.2476, 0.2683, 0.7646], ["H", "2i", 0.393, 0.595, 0.4211], ["H", "2i", 0.3988, 0.7069, 0.3015], ["H", "2i", 0.4211, 0.9226, 0.7008], ["H", "2i", 0.4526, 0.0038, 0.8565], ["O", "2i", 0.0758, 0.6381, 0.7502], ["O", "2i", 0.0875, 0.3004, 0.4932], ["O", "2i", 0.1272, 0.7517, 0.983], ["O", "2i", 0.2559, 0.1012, 0.5783], ["N", "2i", 0.2387, 0.3497, 0.83], ["N", "2i", 0.291, 0.4731, 0.072], ["N", "2i", 0.3879, 0.2065, 0.0137], ["N", "2i", 0.4386, 0.3374, 0.2662], ["N", "2i", 0.4641, 0.9206, 0.7938]]}}, "measured": ["Measured at 293 K: a = 7.192 Å, b = 8.236 Å, c = 9.478 Å, α = 98.29°, β = 104.66° and γ = 91.03° (Thanigaimani et al., Acta Crystallographica C, 2010; COD 2017699). The relaxed volume is 8.4% smaller. In the measured cell, the relaxed fractional coordinates put every atom but H within 0.16 Å of its measured place, and every H within 0.40 Å. A measured place of H is often rough, above all where it was found with X-rays, which hardly see H and put it too near the atom that it is bonded to."], "notes_on_the_results": {"notes": ["DFT reaches this structure both by itself and after a learned potential has taken the relaxation's first steps. No distortion of lower symmetry was looked for, except any that an order of spins or orbitals brings, so the crystal may be unstable against one.", "Its volume ends 8% smaller than in the measured structure from which it began. The calculation leaves out thermal and zero-point expansion.", "The strongest bonds, judged by their lengths, form separate C₄H₈N₅ and C₄H₃O₄ groups, and the shortest contact between those is H–O at 1.64 Å. Between atoms other than H it is O–N at 2.70 Å.", "No moments survive from a start with parallel spins.", "The band gap is indirect, from the zone-boundary point k = (0.5, 0.5, −0.5) to a point near k = (0.02, 0.25, 0.21). The least direct gap lies at a point near k = (−0.03, 0.28, 0.21). Here k is in the reciprocal axes of the conventional cell."]}, "run_times": {"relaxation_and_ground_state": ["The learned potential PET-MAD, first guess at the structure, which DFT may not use (56 atoms): 36 s on 4 vCPUs (AMD EPYC).", "r²SCAN+rVV10 single point, 2 runs (56 atoms, 24 k-points, spin-polarised): 16 s each on 16 vCPUs (AMD EPYC).", "r²SCAN+rVV10 relaxation, 5 runs (56 atoms): from 8 s (18 k-points, 2 steps) to 35 s (24 k-points, 16 steps) on 16 vCPUs (AMD EPYC), summing to 98 s.", "r²SCAN+rVV10 single point with band energies, 2 runs (56 atoms, 24 k-points): 17 s (bands at 38 k-points) and 26 s (bands at 107 k-points) on 16 vCPUs (AMD EPYC).", "Together these used 49 vCPU-minutes."]}}